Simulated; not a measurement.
{"formula": "AuBr", "space_group": "I4_1/amd", "property": "band gap", "method": {"name": "HSE06, without phonons or spin–orbit coupling, but for the values that name the coupling", "program": "dft", "known_error": "In our tests on 150 semiconductors to which it gave 1 to 4 eV, HSE06 missed the measured gap by 0.3 eV on average, and was up to about 1 eV too narrow in ionic ones."}, "notes": ["The change that spin–orbit coupling makes to the gap is from HSE06 made self-consistent with it.", "In our tests on 16 gaps under 4 eV, HSE06 with the coupling was 0.2 eV narrower than measured on average, and it can be 1 eV narrower in an ionic crystal.", "The remaining notes are on the crystal's structure and ground state.", "A real form can lie above another if it is made at high pressure or temperature. DFT can also misrank two forms, as r²SCAN puts rutile above anatase, and hcp Co above bcc."], "values": {"band_gap_eV": 2.45, "gap_type": "direct", "valence_top_at": "Γ", "conduction_bottom_at": "Γ", "least_direct_gap_eV": 2.45, "band_gap_with_spin_orbit_eV": 2.13, "least_direct_gap_with_spin_orbit_eV": 2.13}, "structure": {"origin_choice": 2, "cell": {"a": 6.946, "c": 9.143}, "sites": [["Au", "8c", 0, 0, 0], ["Br", "8e", 0, 0.25, 0.1848]], "relaxed_in": "r²SCAN+rVV10", "starting_structure": "a measured one from the Crystallography Open Database"}, "ground_state": {"method": "r²SCAN+rVV10", "program": "dft", "energy_above_hull_meV_per_atom": 34, "band_gap_eV": 2.02, "band_gap_with_spin_orbit_eV": 1.69, "magnetic_order": "none"}, "notes_on_the_results": {"notes": ["The remaining notes are on the crystal's structure and ground state.", "Another structure of this formula, a measured one (COD 1510610) in space group P4_2/ncm, lies 25 meV per atom below the crystal."]}, "run_times": {"this_property": ["HSE06 single point with band energies (8 atoms, 75 k-points, bands at 4 k-points): 19 s on 16 vCPUs (AMD EPYC).", "HSE06 single point (8 atoms, 16 k-points): 7 s on 16 vCPUs (AMD EPYC).", "HSE06+SOC single point (8 atoms, 16 k-points): 28 s on 16 vCPUs (AMD EPYC).", "Together these used 14 vCPU-minutes."]}}